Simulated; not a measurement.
{"formula": "MgV5O12", "space_group": "P1", "property": "spontaneous polarisation and its reversal", "method": {"name": "r²SCAN+U (U = 1 eV on V), with a search for a non-polar structure from which the Berry phase could be followed, at 0 K", "program": "The DFT code, with our own scripts for that search", "known_error": "The error of these figures isn't known, since our tests against measurement counted no such run."}, "notes": ["References were sought only in the crystal's primitive cell. An antipolar order that needs a larger cell wasn't tried, and could lie far lower, even below the crystal.", "The remaining notes are on the crystal's structure and ground state.", "r²SCAN+U can choose the wrong magnetic order, or give one to a crystal that really has none.", "A U can give moments to a compound with one d electron that really has none, as it does the metal SrVO₃, and VO₂, whose ions really pair."], "caution": "Some of these results are doubtful; see the notes after them.", "structure": {"cell": {"a": 4.841, "b": 5.22, "c": 7.583, "alpha": 96.5, "beta": 90.12, "gamma": 90.26}, "sites": [["Mg", "1a", -0.001, 0.0017, -0.0021], ["V", "1a", 0.015, 0.4387, 0.3085], ["V", "1a", 0.4881, 0.518, 0.0043], ["V", "1a", 0.4921, 0.9004, 0.7487], ["V", "1a", 0.5125, 0.9464, 0.2974], ["V", "1a", 0.9737, 0.4008, 0.7531], ["O", "1a", 0.1688, 0.3763, 0.0559], ["O", "1a", 0.1936, 0.0775, 0.7533], ["O", "1a", 0.1913, 0.7023, 0.3615], ["O", "1a", 0.3196, 0.2003, 0.3568], ["O", "1a", 0.3198, 0.5905, 0.7665], ["O", "1a", 0.3652, 0.8663, 0.0738], ["O", "1a", 0.6125, 0.8921, 0.5452], ["O", "1a", 0.6855, 0.5718, 0.214], ["O", "1a", 0.6912, 0.205, 0.8753], ["O", "1a", 0.7866, 0.7033, 0.8727], ["O", "1a", 0.8173, 0.0774, 0.2367], ["O", "1a", 0.877, 0.4009, 0.546]], "relaxed_in": "r²SCAN+U (U = 1 eV on V)", "starting_structure": "a calculated one from the Materials Project"}, "values": {"spontaneous_polarisation_μC_per_cm2": null, "switching_barrier_upper_bound_meV_per_atom": null, "polar_well_depth_upper_bound_meV_per_atom": null, "ideal_switching_field_upper_bound_MV_per_cm": null}, "ground_state": {"method": "r²SCAN+U", "program": "dft", "energy_above_hull_meV_per_atom": 58, "magnetic_order": "ferromagnetic", "kind_of_order_is_decided_in_this_method": false}, "notes_on_the_results": {"notes": ["Those differ slightly, which adds to the error of any difference between the runs, and can by itself fail a check.", "No polarisation or barrier is given. The reference is a non-polar structure halfway to the reversed crystal, but a point on the way to it came out with no gap, or one under 0.15 eV, which in a magnet may be a failing of the calculation. Each atom is taken straight to a nearby place of its kind in the reversed copy, so routes on which a group turns far, and most on which layers slide, aren't tried.", "Relaxed with its symmetry held, the reference has space group P-1, and came out 77.9 meV per atom above the crystal.", "With its own axes and origin, it has a = 4.95 Å, b = 5.117 Å, c = 8.734 Å, alpha = 104.09°, beta = 90.22° and gamma = 90.51°, with Mg at 1a (0, 0, 0), V at 1e (0.5, 0.5, 0), V at 2i (0.0238, 0.3279, 0.7647), V at 2i (0.4977, 0.1614, 0.2253), O at 2i (0.0908, 0.2932, 0.5867), O at 2i (0.194, 0.9764, 0.2026), O at 2i (0.22, 0.6624, 0.8916), O at 2i (0.3053, 0.1594, 0.8814), O at 2i (0.3095, 0.4681, 0.1786) and O at 2i (0.4153, 0.7788, 0.5983).", "Another reference, in space group P-1, lies 126 meV per atom above the crystal. It gives no polarisation, since a point on the way to it came out with no gap, or one under 0.15 eV, which in a magnet may be a failing of the calculation.", "The lowest reference did relax, but we give no depth for the polar well where a calculation on its route failed or is in doubt.", "With a U this crystal's electrons have several states, which weren't searched again in the reference. That could therefore lie lower, so its energy, the well's depth and the field aren't given as values. Where a reference slides back into the crystal, it is relaxed again from a symmetric filling of the orbitals, which can leave it tens of meV per atom too high.", "The remaining notes are on the crystal's structure and ground state.", "Another structure of this formula, one from the Materials Project in space group C2, lies 18 meV per atom below the crystal.", "The magnetic order is undecided, since the lowest states are too close to rank with confidence.", "The gap depends on the order: in r²SCAN+U and on the same k-points, another state, with opposed spins and no net moment, has a gap that is 0.18 eV wider."]}, "run_times": {"this_property": ["r²SCAN+U relaxation, 5 runs (18 atoms, spin-polarised): from 32 s (100 k-points, 2 steps) to 2.2 min (192 k-points, 2 steps) on 16 vCPUs (AMD EPYC), summing to 7.2 min.", "r²SCAN+U single point (18 atoms, 210 k-points, spin-polarised): 51 s on 16 vCPUs (AMD EPYC).", "r²SCAN+U single point with band energies, 6 runs (18 atoms, spin-polarised): from 57 s (210 k-points, bands at 30 k-points) to 2.9 min (192 k-points, bands at 297 k-points) on 16 vCPUs (AMD EPYC), summing to 12 min.", "r²SCAN+U single point with Berry-phase polarisation, 17 runs (18 atoms, 144 k-points, spin-polarised): 1.7 to 2.5 min each on 16 vCPUs (AMD EPYC), summing to 36 min.", "r²SCAN+U single point with Berry-phase polarisation, 2 runs (18 atoms, 144 k-points, spin-polarised): 28 to 31 s each on 16 vCPUs (AMD EPYC).", "Together these used 15 vCPU-hours."]}}